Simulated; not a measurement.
{"formula": "MnCoAs", "space_group": "P-62m", "property": "magnetic moments under pressure", "method": {"name": "r²SCAN, from cells of slightly less and more volume with the shape and atoms relaxed, at 0 K", "program": "dft", "known_error": "In our tests of r²SCAN on three strongly magnetic metals, the net moment's fall with pressure was within 12% of the measured one in two of them, but three times too small in YFe₂, and in 29 crystals whose d ln m/d ln V was 1 or more, another meta-GGA found no magnetic order in half, and typically differed by a factor of two in the rest."}, "notes": ["r²SCAN can give V, Cr or Mn moments that are too large, or that the real metal lacks, and may then make it far too soft. In one test, on ten metals in which a third or more of the atoms were of those elements and had at least 1 μB, three bulk moduli were 24 to 43% below the measured ones, and the rest within 18%.", "The remaining notes are on the crystal's structure and ground state.", "r²SCAN puts the magnetic metals Cr, Fe and Co too low in energy beside many of their compounds, so one that has been made can seem unstable, most of all where that element is among its competing phases.", "r²SCAN can give a metal moments that are too large, or that the real one lacks, and can choose the wrong order.", "r²SCAN's large moments on Mn made several metals' volumes over 5% too large in our tests."], "caution": "The crystal's structure or ground state is in some doubt; see the notes after the results.", "structure": {"cell": {"a": 6.107, "c": 3.663}, "sites": [["Mn", "3f", 0.4232, 0, 0], ["Co", "3g", 0.7538, 0, 0.5], ["As", "1a", 0, 0, 0], ["As", "2d", "1/3", "2/3", 0.5]], "relaxed_in": "r²SCAN", "starting_structure": "a calculated one from the Open Quantum Materials Database"}, "values": {"log_moment_slope_with_log_volume": 0.93, "hydrostatic_bulk_modulus_GPa": 132}, "ground_state": {"method": "r²SCAN", "program": "dft", "energy_above_hull_meV_per_atom": 50, "magnetic_order": "ferromagnetic"}, "notes_on_the_results": {"notes": ["With 2% less and more volume (steps of 0.02 in ln V), and the shape and atoms relaxed, in the same magnetic order, the pressure changes by +2.80 and −2.47 GPa, which is a bulk modulus of 132 GPa. Each 1% of volume changes a by 0.37% and c by 0.26%.", "The integral of the spin density's size, which is 1.60 μB per atom, changes by −1.79% when squeezed and by +1.92% when stretched, so d ln m/d ln V is 0.93. The net moment changes by −0.081 and +0.088 μB per formula unit.", "The remaining notes are on the crystal's structure and ground state.", "The crystal lies 50 meV per atom above another structure of this formula, one built by analogy in space group P4/nmm.", "Another structure of this formula, one from the Materials Project in space group Pnma, lies 13 meV per atom below the crystal."]}, "run_times": {"this_property": ["r²SCAN relaxation in a fixed cell, 7 runs (9 atoms, 896 k-points, spin-polarised): from 17 s (2 steps) to 63 s (4 steps) on 16 vCPUs, summing to 5.2 min."]}}